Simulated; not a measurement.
{"formula": "RhGaSn3", "space_group": "C2/m", "property": "Mössbauer parameters", "of": {"nucleus": "119Sn"}, "method": {"name": "r²SCAN", "program": "dft", "known_error": "In our tests its isomer shifts missed 27 measured ones by 0.12 mm/s on average, and its splittings were typically a quarter off, and too large for tin(II)."}, "notes": ["The parameters are for atoms at rest. Velocities are for the γ ray of 23.87 keV. The splitting has the sign of eQVzz, for the excited level's tabulated quadrupole moment Q of −132 mb (Stone, IAEA, INDC(NDS)-0833, 2021). A site's number counts its element's sites in the structure's order.", "The isomer shift is against CaSnO₃ or SnO₂, from the density at the nucleus by a straight line that is fitted to the measured shifts of 27 sites. How well it ranks similar crystals hasn't been tested.", "Spin–orbit coupling is left out, which can move the gradients at and beside Sn. In our tests it moved some heavy elements' by next to nothing, and Bi's in Bi₂Se₃ by over half.", "The remaining notes are on the crystal's structure and ground state.", "r²SCAN puts grey tin, the reference for Sn, about 0.1 eV per atom too far below white tin, the metal (against the real difference in Mehl et al., arXiv:2010.07168). So a metal's formation energy can be about 0.1 eV too high for each Sn atom, as our fit to measured intermetallics also finds, with a wide scatter. That changes its energy above the hull only where elemental Sn is a competing phase."], "structure": {"cell": {"a": 10.201, "b": 8.471, "c": 6.477, "beta": 127.51}, "sites": [["Rh", "4i", 0.244, 0, 0.12], ["Ga", "4i", 0.0562, 0, 0.2526], ["Sn", "4i", 0.4295, 0, 0.6658], ["Sn", "8j", 0.2041, 0.1923, 0.7364]], "relaxed_in": "r²SCAN", "starting_structure": "a calculated one from the Alexandria database"}, "values": {"sites": {"Sn1": {"isomer_shift_mm_per_s": 2.46, "quadrupole_splitting_mm_per_s": -0.88, "Vzz_1e21_V_per_m2": 10.1, "asymmetry": 0.54, "Vzz_axis": "along b"}, "Sn2": {"isomer_shift_mm_per_s": 2.25, "quadrupole_splitting_mm_per_s": -1.06, "Vzz_1e21_V_per_m2": 12.2, "asymmetry": 0.52, "Vzz_axis": "at 90° to its shortest bond (to Rh)"}}, "mean_isomer_shift_mm_per_s": 2.32}, "ground_state": {"method": "r²SCAN", "program": "dft", "energy_above_hull_meV_per_atom": 122, "magnetic_order": "none"}, "notes_on_the_results": {"notes": ["By Löwdin's projections, Sn1's valence shell holds 1.55 s and 2.38 p electrons, of which the p orbital along the axis of Vzz holds 0.75 electrons, and the two across it 0.81 each on average; Sn2's valence shell holds 1.47 s and 2.42 p electrons, of which the p orbital along the axis of Vzz holds 0.75 electrons, and the two across it 0.83 each on average. These counts move charge from anions to cations, so they compare only between sites with like neighbours, and to about 0.03 electron. In our tests an imbalance of under 0.2 electron followed the gradient poorly. In a few test crystals an s electron was worth about +3.6 mm/s of shift, and a p electron −0.4."]}, "run_times": {"this_property": ["r²SCAN single point with electric field gradients, 2 runs (10 atoms): 14 s (840 k-points) and 70 s (1,872 k-points) on 16 vCPUs.", "r²SCAN single point (10 atoms, 384 k-points): 11 s on 16 vCPUs (AMD EPYC).", "Together these used 25 vCPU-minutes."]}}